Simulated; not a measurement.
{"material": "amorphous SiO₂/largely crystalline HfO₂ with an oxide layer of 75% Li and 25% Th", "family": "dipole layers between amorphous silica and largely crystalline hafnia", "design": {"dopant": "Th", "codopant": "Li", "share": 75}, "added_cations_1e14_per_cm2": {"Li": 5.44, "Th": 1.81}, "method": "Learned potentials made this structure. NEP89 quenched the two films, and PET-MAD relaxed them, and then, with every mass set to 25 u, melted the middle of the stack at 5000 K, held it at 3200 K for 4.5 ps, cooled it to 1400 K in 9 ps and then to 100 K, and relaxed it. r²SCAN at 500 eV (PAW, Γ point, dipole correction) then relaxed it for up to 12 steps, towards 0.12 eV/Å. Atoms tagged 0 stayed where the potentials put them, and those tagged 2 moved as one body. The undoped stacks' and crystalline oxides' values were calculated beforehand in the DFT code, with the same PAW files. A threshold shift is the vacuum step of a blank, which is the same stack with a layer of HfO₂, less this stack's.", "check_against_measurements": "This method missed its check: for six elements, differences between mean shifts were 0.32 V off, where 0.25 was allowed and predicting no change gives 0.44. That supports a large change's direction, and not its size. The other quantities are unchecked. No measured shift was compared for Li. No measured shift was compared for Th.", "limits": "There is no silicon channel, gate metal or fixed charge, and the layer was put at the interface by hand. The potentials have no explicit long-range electrostatics. PET-MAD's energies favour large dipoles more than r²SCAN's do, so it probably exaggerates differences between layers. The slab's free faces can set its gap. The melt's height is fixed by an assumed volume for each oxide, which the added thickness mostly repeats.", "note": "This is one small glass. Its step scatters from glass to glass by 0.6 to 1.2 V, depending on the layer, so only the mean of many is a prediction. A state's shares are as the DFT code divides it among the atoms, and another division would give other shares.", "zero_of_the_shifts": "The blank only adds HfO₂ to HfO₂, which should shift nothing, yet its vacuum step lies 0.26 ± 0.05 V from that of the stack with no layer, for an unknown cause. So the zero of these shifts is unsure by about that much, and those from the blank were mostly more negative than the measured ones.", "threshold_shift_of_all_cells_V": {"mean": -0.895, "standard_error": 0.072, "cells": 128, "mean_from_the_stack_with_no_layer": -0.631}, "r2SCAN": {"vacuum_step_hafnia_less_silica_eV": -0.759, "slab_gap_eV": 3.86, "highest_filled_state_shares": {"O": 0.93, "Si": 0.03, "Hf": 0.01, "Li": 0.02, "Th": 0.01}, "lowest_empty_state_shares": {"O": 0.45, "Si": 0.01, "Hf": 0.53, "Li": 0.0, "Th": 0.01}, "threshold_shift_V": -0.268, "largest_force_left_eV_per_angstrom": 0.111, "dopants": {"Li": {"effective_coordination_number": 2.93, "oxygen_bond_angstrom": 1.925, "share_of_its_oxygens_on_Si": 0.8, "share_of_its_oxygens_on_Hf": 0.27}, "Th": {"effective_coordination_number": 5.85, "oxygen_bond_angstrom": 2.348, "share_of_its_oxygens_on_Si": 0.77, "share_of_its_oxygens_on_Hf": 0.38}}, "Si_O_Si_bridges": 40, "oxygens_on_one_Si": 16, "O_O_bonds": 0}, "structure_from_the_learned_potentials": {"cell_angstrom": [10.5, 10.5, 28.0], "elements": "O Si O Si O O O O O O Si O Si O O O O Si O Si O O O Si O O Si O O O O Si Si Si O O Si O Si O O O O O O O Si Si Si O Si O Si Si O Si O O O O Si O Si Si O O O O O O Si O O Hf O O O O O O O Hf O O Hf O O Hf Hf Hf Hf O O O O O Hf O O O O O Hf O Hf Hf Hf O Hf O Hf Hf O O O Hf O Hf Hf O O O O Hf O O O O O O Hf O O Hf O O Hf O O Hf Hf O O O O O O Li Li O Li Li Th O Th Li O Li O", "tags": "100011000101101101011011100110011111000111001110001001111000010000000100112112122211122211122211212112212121122112112112212212222112221121122211111111111111111", "positions_angstrom": [[1.267, 3.301, 10.335], [8.499, 0.38, 6.564], [6.005, 5.307, 8.157], [9.253, 5.872, 7.099], [9.334, 3.541, 12.319], [6.838, 3.502, 10.156], [2.183, 1.842, 8.345], [8.112, 10.235, 8.008], [0.698, 2.908, 6.425], [6.114, 9.138, 9.63], [9.8, 2.844, 7.272], [9.451, 5.685, 10.749], [1.038, 1.972, 9.465], [5.594, 0.103, 7.538], [5.199, 3.384, 15.582], [7.492, 1.727, 12.176], [1.512, 9.627, 8.014], [6.438, 8.15, 10.896], [10.091, 1.973, 8.608], [9.255, 7.173, 9.996], [4.369, 4.295, 9.864], [7.318, 10.379, 5.552], [6.945, 1.045, 9.751], [6.117, 4.104, 14.456], [4.952, 1.861, 11.238], [7.854, 5.862, 6.267], [1.434, 7.113, 6.25], [8.832, 1.664, 14.432], [2.725, 8.293, 9.991], [1.994, 0.681, 5.985], [9.397, 4.352, 7.638], [1.482, 8.171, 11.081], [8.937, 2.04, 12.831], [1.105, 0.53, 11.988], [1.751, 6.784, 11.835], [5.763, 6.744, 10.795], [5.011, 2.874, 6.35], [5.503, 6.865, 6.049], [4.252, 7.87, 6.057], [8.089, 7.995, 10.747], [0.115, 8.02, 10.218], [2.135, 1.607, 12.626], [9.069, 6.907, 8.363], [4.816, 9.271, 5.341], [4.265, 6.966, 13.166], [5.452, 3.819, 12.997], [9.23, 5.19, 12.338], [2.5, 8.381, 8.406], [2.096, 2.129, 6.741], [8.59, 2.023, 6.542], [4.945, 8.27, 13.677], [5.71, 4.23, 5.768], [5.738, 3.947, 9.033], [1.515, 6.121, 13.31], [7.902, 5.843, 12.896], [6.506, 2.049, 10.912], [2.464, 4.81, 13.414], [1.685, 7.072, 7.87], [0.053, 6.23, 6.132], [9.991, 10.393, 6.258], [1.025, 9.971, 6.484], [1.084, 0.653, 10.368], [6.66, 10.376, 8.72], [6.28, 5.552, 6.556], [3.852, 8.416, 7.524], [5.303, 1.534, 5.468], [3.381, 3.003, 6.315], [5.571, 2.79, 7.894], [1.128, 8.597, 5.655], [10.053, 0.909, 12.431], [5.718, 0.02, 5.915], [2.946, 6.941, 5.564], [8.687, 7.897, 18.386], [9.816, 6.059, 18.309], [6.52, 9.201, 20.839], [4.78, 10.419, 19.002], [1.353, 5.643, 18.657], [6.518, 3.954, 20.84], [3.331, 4.98, 16.969], [8.27, 3.628, 22.651], [8.27, 8.88, 22.652], [4.768, 5.069, 21.134], [1.978, 2.528, 17.987], [8.658, 8.902, 14.444], [8.98, 2.902, 16.278], [10.019, 9.203, 20.836], [1.276, 1.186, 22.599], [8.268, 10.317, 21.126], [3.301, 6.463, 18.337], [3.039, 0.964, 18.476], [1.991, 8.893, 15.492], [10.022, 1.228, 20.644], [4.77, 1.186, 22.598], [3.016, 3.956, 20.841], [6.727, 5.789, 17.055], [5.916, 5.698, 14.622], [4.77, 10.316, 21.126], [3.86, 9.216, 14.546], [1.267, 3.626, 22.659], [1.086, 10.486, 14.574], [9.681, 6.26, 16.365], [6.519, 6.479, 20.649], [3.018, 7.732, 22.23], [9.96, 4.032, 17.679], [3.018, 2.479, 22.226], [1.41, 4.024, 17.024], [10.019, 2.482, 22.227], [0.476, 3.084, 15.54], [9.728, 10.366, 15.118], [1.264, 8.879, 22.653], [1.269, 5.067, 21.133], [9.889, 9.868, 18.281], [6.02, 8.335, 14.978], [3.021, 1.232, 20.638], [6.3, 0.012, 16.783], [4.859, 9.235, 16.599], [4.765, 3.626, 22.654], [5.491, 4.017, 17.426], [6.838, 6.918, 18.659], [10.022, 3.951, 20.84], [8.262, 1.189, 22.596], [3.181, 10.421, 16.748], [1.275, 6.439, 22.602], [1.268, 10.319, 21.125], [8.163, 5.344, 19.106], [3.024, 6.482, 20.646], [3.017, 9.207, 20.844], [10.018, 6.478, 20.649], [8.271, 6.438, 22.604], [2.86, 7.85, 16.995], [6.458, 1.095, 18.439], [6.517, 1.229, 20.64], [4.77, 8.876, 22.652], [6.52, 7.73, 22.231], [9.415, 0.893, 16.891], [4.928, 5.349, 19.0], [10.019, 7.734, 22.228], [8.139, 0.012, 19.037], [7.723, 3.937, 14.97], [6.517, 2.481, 22.224], [8.271, 5.068, 21.131], [4.769, 6.436, 22.608], [4.74, 2.368, 18.303], [7.242, 2.804, 17.553], [1.426, 9.42, 12.112], [10.422, 5.706, 13.302], [5.147, 7.848, 18.065], [10.102, 4.104, 9.955], [4.424, 6.229, 9.792], [1.664, 7.219, 14.487], [3.955, 5.716, 14.51], [5.824, 5.834, 12.461], [3.436, 3.367, 11.795], [5.987, 8.849, 12.412], [7.936, 6.668, 15.078], [7.141, 9.637, 13.703], [0.128, 9.102, 16.566], [1.559, 1.852, 14.486], [1.235, 10.349, 18.966]]}, "structure_after_r2SCAN": {"cell_angstrom": [10.5, 10.5, 28.0], "elements": "O Si O Si O O O O O O Si O Si O O O O Si O Si O O O Si O O Si O O O O Si Si Si O O Si O Si O O O O O O O Si Si Si O Si O Si Si O Si O O O O Si O Si Si O O O O O O Si O O Hf O O O O O O O Hf O O Hf O O Hf Hf Hf Hf O O O O O Hf O O O O O Hf O Hf Hf Hf O Hf O Hf Hf O O O Hf O Hf Hf O O O O Hf O O O O O O Hf O O Hf O O Hf O O Hf Hf O O O O O O Li Li O Li Li Th O Th Li O Li O", "tags": "100011000101101101011011100110011111000111001110001001111000010000000100112112122211122211122211212112212121122112112112212212222112221121122211111111111111111", "positions_angstrom": [[1.258, 3.276, 10.321], [8.499, 0.38, 6.564], [6.005, 5.307, 8.157], [9.253, 5.872, 7.099], [9.315, 3.499, 12.145], [6.824, 3.485, 10.148], [2.183, 1.842, 8.345], [8.112, 10.235, 8.008], [0.698, 2.908, 6.425], [6.119, 9.119, 9.582], [9.8, 2.844, 7.272], [9.487, 5.662, 10.662], [1.036, 1.942, 9.459], [5.594, 0.103, 7.538], [5.226, 3.322, 15.361], [7.436, 1.698, 12.158], [1.512, 9.627, 8.014], [6.444, 8.124, 10.831], [10.091, 1.973, 8.608], [9.265, 7.167, 9.974], [4.349, 4.296, 9.824], [7.318, 10.379, 5.552], [6.96, 1.036, 9.748], [6.141, 4.073, 14.25], [4.898, 1.797, 11.137], [7.854, 5.862, 6.267], [1.434, 7.113, 6.25], [8.86, 1.68, 14.308], [2.739, 8.273, 9.982], [1.994, 0.681, 5.985], [9.397, 4.352, 7.638], [1.481, 8.133, 11.043], [8.92, 2.014, 12.706], [1.098, 0.484, 11.966], [1.718, 6.717, 11.749], [5.77, 6.722, 10.695], [5.011, 2.874, 6.35], [5.503, 6.865, 6.049], [4.252, 7.87, 6.057], [8.095, 7.977, 10.719], [0.115, 8.027, 10.182], [2.13, 1.578, 12.564], [9.069, 6.907, 8.363], [4.816, 9.271, 5.341], [4.203, 6.967, 13.034], [5.51, 3.784, 12.782], [9.222, 5.145, 12.226], [2.5, 8.381, 8.406], [2.096, 2.129, 6.741], [8.59, 2.023, 6.542], [4.897, 8.265, 13.538], [5.71, 4.23, 5.768], [5.738, 3.947, 9.033], [1.494, 6.076, 13.234], [7.887, 5.82, 12.733], [6.459, 2.033, 10.891], [2.463, 4.789, 13.381], [1.685, 7.072, 7.87], [0.053, 6.23, 6.132], [9.991, 10.393, 6.258], [1.025, 9.971, 6.484], [1.124, 0.618, 10.34], [6.66, 10.376, 8.72], [6.28, 5.552, 6.556], [3.852, 8.416, 7.524], [5.303, 1.534, 5.468], [3.381, 3.003, 6.315], [5.571, 2.79, 7.894], [1.128, 8.597, 5.655], [10.013, 0.88, 12.274], [5.718, 0.02, 5.915], [2.946, 6.941, 5.564], [8.7, 7.93, 18.133], [9.863, 6.09, 18.054], [6.565, 9.242, 20.577], [4.811, 10.437, 18.708], [1.414, 5.709, 18.385], [6.563, 3.996, 20.578], [3.405, 5.058, 16.683], [8.316, 3.67, 22.389], [8.315, 8.921, 22.39], [4.813, 5.11, 20.872], [2.047, 2.62, 17.715], [8.57, 8.942, 14.323], [9.021, 2.943, 16.093], [10.064, 9.244, 20.574], [1.322, 1.227, 22.337], [8.314, 10.358, 20.864], [3.368, 6.509, 18.078], [3.074, 1.044, 18.223], [1.992, 8.938, 15.286], [10.067, 1.269, 20.382], [4.816, 1.227, 22.336], [3.061, 3.997, 20.579], [6.767, 5.814, 16.811], [5.893, 5.661, 14.423], [4.816, 10.357, 20.864], [3.834, 9.274, 14.335], [1.312, 3.667, 22.397], [1.029, 10.497, 14.349], [9.682, 6.262, 16.123], [6.564, 6.52, 20.387], [3.064, 7.773, 21.968], [10.032, 4.064, 17.47], [3.064, 2.52, 21.964], [1.459, 4.105, 16.747], [10.065, 2.523, 21.965], [0.507, 3.129, 15.315], [9.695, 10.37, 14.969], [1.31, 8.92, 22.391], [1.314, 5.108, 20.871], [9.935, 9.934, 18.089], [5.941, 8.301, 14.863], [3.067, 1.274, 20.376], [6.318, 0.064, 16.508], [4.836, 9.299, 16.442], [4.81, 3.668, 22.392], [5.528, 4.043, 17.178], [6.89, 6.949, 18.416], [10.067, 3.992, 20.578], [8.307, 1.23, 22.334], [3.16, 10.511, 16.495], [1.32, 6.48, 22.34], [1.313, 10.36, 20.863], [8.206, 5.376, 18.845], [3.069, 6.523, 20.384], [3.063, 9.248, 20.582], [10.064, 6.519, 20.387], [8.316, 6.479, 22.342], [2.908, 7.943, 16.792], [6.499, 1.128, 18.176], [6.562, 1.27, 20.378], [4.816, 8.917, 22.39], [6.565, 7.771, 21.969], [9.459, 0.952, 16.722], [4.976, 5.37, 18.752], [10.065, 7.776, 21.966], [8.157, 0.04, 18.791], [7.742, 3.942, 14.765], [6.562, 2.522, 21.962], [8.316, 5.109, 20.869], [4.814, 6.477, 22.346], [4.788, 2.411, 18.084], [7.283, 2.843, 17.337], [1.428, 9.372, 12.074], [10.406, 5.632, 13.214], [5.174, 7.857, 17.854], [10.078, 4.035, 9.929], [4.379, 6.212, 9.76], [1.623, 7.212, 14.372], [3.945, 5.711, 14.412], [5.802, 5.803, 12.334], [3.412, 3.327, 11.722], [5.977, 8.828, 12.32], [7.897, 6.699, 14.878], [7.026, 9.702, 13.665], [0.154, 9.142, 16.384], [1.599, 1.835, 14.396], [1.295, 10.411, 18.728]]}, "run_times": ["melt and quench of 2 cells with the learned potential PET-MAD, 64 runs (159 atoms): 2,558 to 6,768 s each on 4 vCPUs (AMD EPYC, Intel Xeon).", "r²SCAN relaxation, 128 runs (159 atoms): 116 to 1,027 s each on 16 vCPUs (AMD EPYC, Intel Xeon).", "HSE06 single point, 4 runs (159 atoms): 545 to 753 s each on 16 vCPUs (Intel Xeon)."]}